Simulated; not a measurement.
{"formula": "Mg2GeS4", "space_group": "Pnma", "property": "surface energy and band edges", "of": {"face": "(1 0 0)", "termination": "Mg, with 2 S at 0.82 Å beneath it as cut"}, "method": {"name": "r²SCAN on a slab, with HSE06 for the band edges that are marked so", "program": "dft", "known_error": "In our tests on ten faces, ionisation energies were on average 0.4 eV off in HSE06 and 0.8 in r²SCAN, and up to 1.1 and 1.7 too low (MgO), and seven faces' affinities 0.3 and 0.4 eV off on average, and up to 0.9 and 1.2; the surface energy is untested."}, "notes": ["The band edges are the crystal's own, and leave out the face's states in the gap.", "The cut breaks 13.3 Mg–S (2.62 to 2.66 Å) bonds per nm², for the two new faces together.", "The slab is bare and stoichiometric. A learned potential (PET-OMat) chose its cut and starting positions, from which r²SCAN relaxed it, with its middle held. A reconstruction may have been missed.", "The remaining notes are on the crystal's structure and ground state.", "The gap in r²SCAN is typically 20 to 30% too narrow, by our tests."], "caution": "Some of these results are doubtful; see the notes after them.", "values": {"surface_energy_J_per_m2": 0.47, "ionisation_energy_eV": 7.21, "electron_affinity_eV": 4.43, "ionisation_energy_hse06_eV": 7.63, "electron_affinity_hse06_eV": 4.14, "gap_at_face_eV": 2.39, "filled_surface_states_above_valence_top_eV": 0.4, "tensile_surface_stress_averaged_over_directions_N_per_m": -1.3, "outer_atoms_move_out_from_slab_middle_A": {"Mg": -1.44}}, "structure": {"cell": {"a": 12.83, "b": 7.463, "c": 6.024}, "sites": [["Mg", "4a", 0, 0, 0], ["Mg", "4c", 0.2307, 0.25, 0.4957], ["Ge", "4c", 0.4107, 0.25, 0.913], ["S", "4c", 0.0685, 0.25, 0.744], ["S", "4c", 0.4075, 0.25, 0.2763], ["S", "8d", 0.167, 0.5179, 0.2492]], "relaxed_in": "r²SCAN", "starting_structure": "a calculated one from the Materials Project", "slab": {"atoms": 56, "thickness_A": 25.7, "surface_cell": {"a": 6.02, "b": 7.46, "gamma": 90.0}}}, "ground_state": {"method": "r²SCAN", "program": "dft", "energy_above_hull_meV_per_atom": 0, "magnetic_order": "none"}, "notes_on_the_results": {"notes": ["Relaxing moves Mg atoms by up to 1.6 Å, so the values are of a face that has rearranged, and may no longer end as it was cut."]}, "run_times": {"this_property": ["The learned potential PET-OMat, first guess at the structure, which DFT may not use (28 atoms): 9 s on 4 vCPUs (Intel Xeon).", "The learned potential PET-OMat, screening and relaxations of candidate slabs, 3 runs (at most 128 atoms): from 64 s (1 face) to 5.7 min (13 faces) on 16 vCPUs, summing to 8.5 min.", "r²SCAN relaxation in a fixed cell, 6 runs (cell with vacuum): from 21 s (28 atoms, 9 k-points, 5 steps) to 5.7 min (168 atoms, 4 k-points, 5 steps) on 16 vCPUs (AMD EPYC), summing to 12 min.", "r²SCAN single point, 5 runs (28 atoms): from 22 s (24 k-points) to 43 s (12 k-points, cell with vacuum) on 4 vCPUs (AMD EPYC), summing to 2.6 min.", "r²SCAN single point, 7 runs (cell with vacuum): from 19 s (84 atoms, 2 k-points) to 4.0 min (168 atoms, 4 k-points) on 16 vCPUs (AMD EPYC), summing to 10 min.", "r²SCAN single point with band energies, 3 runs (cell with vacuum): from 67 s (56 atoms, 12 k-points, bands at 16 k-points) to 6.6 min (140 atoms, 6 k-points, bands at 14 k-points) on 16 vCPUs (AMD EPYC), summing to 14 min.", "r²SCAN single point with band energies (28 atoms, 18 k-points, bands at 1 k-point): 16 s on 4 vCPUs (AMD EPYC).", "HSE06 single point with band energies (28 atoms, 18 k-points, bands at 1 k-point): 33 s on 32 vCPUs (AMD EPYC).", "HSE06 single point (28 atoms, 4 k-points, cell with vacuum): 3.1 min on 16 vCPUs (AMD EPYC).", "HSE06 single point, 2 runs (cell with vacuum): 13 min (112 atoms, 1 k-point) and 60 min (84 atoms, 2 k-points) on 32 vCPUs (AMD EPYC).", "Together these used 52 vCPU-hours.", "These runs were for 3 cuts of its faces together."]}}